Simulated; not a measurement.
{"material": "P6₃/mmc Ta₂AlC(0001) on Fd-3m YIr₂(111)", "family": "joints between two conductors", "design": {"substrate": "YIr2", "film": "Ta2AlC", "fit": 1}, "method": "One abrupt interface between two stoichiometric slabs in vacuum, at 0 K, with the film strained to the substrate. Indices are on the axes of each space group's standard setting. Each crystal was relaxed beforehand in r²SCAN+rVV10 in VASP. The learned potential PET-MAD ranked its faces and endings, and with D3 chose the arrangement, and but for magnetic metals and some other magnets set the film's thinning and inner displacements and each slab's far face, which DFT holds as they are. r²SCAN+rVV10 in our DFT code (PAW, 480 eV, dipole correction) relaxed up to 6 Å on each side of the interface, and the same atoms of each slab alone, for up to three pairs of endings. The values are those of the pair with the highest work of separation less the cost of its two cuts, which is the potential's less what the bare slabs gain in DFT.", "check_against_measurements": {"summary": "The works were compared with published values for 30 pairs. The 6 pairs of solid elements, whose values rest on estimated surface energies, were 0.27 J/m² off (root mean square), but the 24 of a metal on a carbide, nitride or boride, mostly measured as liquid drops and then raised by 28% (the median by which the solid metals' calculated surface energies exceed their liquids' measured surface tensions), were 1.3 J/m² too high on average, and their differences hardly beat predicting none (1.15 against 1.26 J/m²). The work functions of 41 faces, nearly all of elements, were 0.31 eV off, and 0.11 eV too low on average. Works between other compounds, and the distance, are unchecked. About a fifth of the library was added after this comparison: most of its magnets, ordered alloys and semimetals, every crystal of over 24 atoms, and those with Pr, Nd or a noble gas.", "properties": {"work of separation": {"bar": "missed, with an error in a change of 1.18 J/m², against a bar of 0.45 and 1.44 for predicting no change", "least_change_taken_as_resolved": "1.45 J/m²"}, "contact potential": {"bar": "missed, with an error in a change of 0.41 eV, against a bar of 0.30 and 0.82 for predicting no change", "least_change_taken_as_resolved": "0.45 eV"}}}, "warnings": ["Nothing tests how far the two crystals would react in time, or whether this interface could be grown. Other faces, endings or oxygen contents can give very different values."], "substrate": {"formula": "YIr2", "space_group": "Fd-3m", "lattice_lengths_A": [7.514, 7.514, 7.514], "face": "(111)", "cells_in_the_ending": 1, "outer_planes_before_relaxing": "Ir, Y at 0.5 Å, Ir₃ at 2.2 Å", "on_the_relaxed_bare_face": "each element's outermost atom lies at a depth of 0.0 Å for Ir and 0.4 Å for Y", "bare_work_function_eV": 3.52}, "film": {"formula": "Ta2AlC", "space_group": "P6_3/mmc", "lattice_lengths_A": [3.068, 3.068, 13.912], "face": "(0001)", "cells_in_the_ending": 1, "outer_planes_before_relaxing": "Ta, C at 1.3 Å, Ta at 2.5 Å", "on_the_relaxed_bare_face": "each element's outermost atom lies at a depth of 0.0 Å for Ta, 1.2 Å for C and 4.7 Å for Al", "note": "The lattice lengths are the unstrained crystal's, and the bare levels the strained film's.", "bare_work_function_eV": 5.15}, "fit": "3 cells of Ta₂AlC(0001) on 1 of YIr₂(111), with [01-10] along [10-1], in 24.4 Å² and 42 atoms; the film is strained by +0.0% and +0.0% in the plane and +0.4% along its normal", "values": {"work_of_separation_J_per_m2": 4.64, "shortest_distance_across_A": 2.63, "contact_potential_eV": 1.63}, "standard_errors": {}, "definitions": {"work_of_separation_J_per_m2": "The energy to part the interface into two relaxed slabs, with the film still strained.", "shortest_distance_across_A": "The shortest distance between an atom of the substrate and one of the film.", "contact_potential_eV": "The film's work function less the substrate's, on the bare faces that join."}, "search": ["the learned potential PET-MAD, with D3's dispersion, relaxed 48 placings of 6 pairs of endings, and has a work of separation of 4.82 J/m² for this one", "YIr₂ ends, before relaxing and in one cell of its face, in Ir, Y at 0.5 Å, Ir₃ at 2.2 Å", "Ta₂AlC ends, before relaxing and in one cell of its face, in Ta, C at 1.3 Å, Ta at 2.5 Å"], "other_endings": ["in the same DFT with YIr₂ ending in Y, Ir at 0.5 Å, Y at 1.1 Å, Ir₃ at 2.7 Å and Ta₂AlC ending in Al, Ta at 2.2 Å, which ranks 0.55 J/m² behind: contact potential +0.46 eV and work of separation 4.30 J/m², with a bare work function of 3.85 eV for YIr₂, a bare work function of 4.31 eV for Ta₂AlC and Al–Ir nearest across (its joined cell's furthest atom, of Al, moved 0.84 Å)", "in the same DFT with YIr₂ ending in Y, Ir at 0.5 Å, Y at 1.1 Å, Ir₃ at 2.7 Å, which ranks 0.63 J/m² behind: contact potential +1.30 eV and work of separation 4.15 J/m², with a bare work function of 3.85 eV for YIr₂ and Ta–Ir nearest across (its joined cell's furthest atom, of Ir, moved 0.46 Å)"], "bonding": "shortest distance across 2.63 Å (Ta–Ir, the film's atom first); contacts within 1.17 times their covalent radii and 0.7 Å of both atoms' shortest: Ta–Ir 12.3 per nm² at 2.63 Å, Ta–Y 12.3 per nm² at 3.27–3.28 Å", "structure": {"cell_A": [[5.313, 0.0, 0.0], [-2.656, 4.601, 0.0], [0.0, 0.0, 40.32]], "symbols": "Y Ir Ir Ir Y Ir Y Ir Ir Ir Y Ir Y Ir Ir Ir Y Ir Al Ta C Ta Al Ta C Ta Al Ta C Ta Al Ta C Ta Al Ta C Ta Al Ta C Ta", "substrate_atoms": 18, "positions_from_the_learned_potential_A": [[0.01, 3.06, 7.14], [4.02, 0.75, 8.55], [1.31, 0.74, 8.55], [2.66, 3.1, 8.55], [0.0, 3.07, 10.28], [2.66, 1.53, 10.67], [-2.66, 4.6, 11.27], [1.33, 2.3, 12.87], [-1.33, 2.3, 12.87], [2.66, 0.0, 12.87], [2.65, 4.6, 14.53], [-0.0, 3.07, 15.04], [2.65, 1.53, 15.55], [-1.32, 3.85, 17.19], [1.33, 3.83, 17.19], [-0.02, 1.54, 17.19], [2.64, 1.54, 18.75], [0.0, 0.0, 19.49], [2.67, 1.54, 33.18], [1.77, 3.08, 30.96], [-1.77, 3.08, 29.71], [2.66, 1.55, 28.44], [1.78, 3.08, 26.21], [2.66, 1.55, 23.99], [-1.78, 3.1, 22.72], [1.79, 3.11, 21.47], [0.01, 3.08, 33.18], [1.77, 0.01, 30.96], [3.55, 0.01, 29.71], [0.0, 3.08, 28.44], [1.78, 0.01, 26.21], [0.01, 3.08, 23.99], [3.57, 0.02, 22.72], [1.75, 0.01, 21.47], [0.01, 0.01, 33.18], [-0.88, 1.55, 30.96], [0.89, 1.55, 29.71], [0.0, 0.01, 28.44], [-0.88, 1.55, 26.21], [0.01, 0.01, 24.0], [0.89, 1.52, 22.72], [-0.86, 1.53, 21.47]], "relaxed_positions_A": [[0.01, 3.06, 7.14], [4.02, 0.75, 8.55], [1.31, 0.74, 8.55], [2.66, 3.1, 8.55], [0.0, 3.07, 10.28], [2.66, 1.53, 10.67], [-2.66, 4.6, 11.27], [1.33, 2.3, 12.87], [-1.33, 2.3, 12.87], [2.66, 0.0, 12.87], [2.65, 4.61, 14.54], [0.01, 3.07, 15.03], [2.66, 1.54, 15.55], [-1.32, 3.86, 17.17], [1.33, 3.82, 17.18], [-0.03, 1.55, 17.19], [2.65, 1.54, 18.71], [0.0, 0.01, 19.47], [2.67, 1.54, 33.16], [1.77, 3.08, 30.94], [-1.77, 3.08, 29.69], [2.66, 1.55, 28.42], [1.77, 3.08, 26.19], [2.66, 1.54, 23.96], [-1.78, 3.08, 22.7], [1.78, 3.11, 21.45], [0.01, 3.08, 33.16], [1.77, 0.01, 30.94], [3.55, 0.01, 29.69], [0.0, 3.08, 28.42], [1.77, 0.01, 26.19], [0.0, 3.08, 23.97], [3.55, 0.02, 22.7], [1.73, -0.0, 21.45], [0.01, 0.01, 33.16], [-0.88, 1.55, 30.94], [0.89, 1.55, 29.69], [0.0, 0.01, 28.42], [-0.88, 1.55, 26.19], [0.0, 0.01, 23.95], [0.89, 1.54, 22.7], [-0.86, 1.51, 21.45]], "largest_force_eV_per_A": 0.065}, "run_times": ["structure search with the learned potential PET-MAD and D3 (42 atoms): 89 s on 16 vCPUs (AMD EPYC).", "r²SCAN+rVV10 relaxation of a slab in our DFT code, 6 runs (18 to 42 atoms): 25 to 171 s each on 16 vCPUs (AMD EPYC, Intel Xeon).", "r²SCAN+rVV10 single point of a slab in our DFT code, 6 runs (18 to 42 atoms): 18 to 91 s each on 16 vCPUs (AMD EPYC).", "r²SCAN+rVV10 relaxation of a slab in our DFT code (18 atoms): 82 s on 16 vCPUs (AMD EPYC).", "r²SCAN+rVV10 single point of a slab in our DFT code (18 atoms): 58 s on 16 vCPUs (AMD EPYC)."]}